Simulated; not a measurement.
{"formula": "TiCoRuSi", "space_group": "F-43m", "property": "Mössbauer parameters", "of": {"nucleus": "99Ru"}, "method": {"name": "r²SCAN", "program": "dft", "known_error": "In our tests its isomer shifts missed 11 measured ones by 0.06 mm/s on average, of a range of 1.9."}, "notes": ["The parameters are for atoms at rest. Velocities are for the γ ray of 89.4 keV. The coupling is eQVzz, for the excited level's tabulated quadrupole moment Q of +231 mb (Stone, IAEA, INDC(NDS)-0833, 2021).", "The hyperfine field rests on the calculated magnetic order, leaves out its orbital and dipolar parts, which can be as large, and isn't given as a value. In our tests on two oxides, with parallel spins, it was 0.9 and 2.9 times the measured one.", "The isomer shift is against Ru metal, from the density at the nucleus by a straight line that is fitted to the measured shifts of 11 sites. Four of those are complex ions, which we calculated in salts of our own choice. We haven't compared this nucleus's calculated couplings with measured ones.", "The gradients are those of the magnetic state, whose order, uneven filling of the orbitals or slight distortion can give a site a gradient or an asymmetry that the structure's symmetry forbids.", "The remaining notes are on the crystal's structure and ground state.", "r²SCAN puts the magnetic metals Cr, Fe and Co too low in energy beside many of their compounds, so one that has been made can seem unstable, most of all where that element is among its competing phases.", "r²SCAN can give a metal moments that are too large, or that the real one lacks, and can choose the wrong order."], "structure": {"cell": {"a": 5.862}, "sites": [["Ti", "4a", 0, 0, 0], ["Co", "4c", 0.25, 0.25, 0.25], ["Ru", "4d", 0.75, 0.75, 0.75], ["Si", "4b", 0.5, 0.5, 0.5]], "relaxed_in": "r²SCAN", "starting_structure": "a calculated one from the Open Quantum Materials Database"}, "values": {"sites": {"Ru": {"isomer_shift_mm_per_s": -0.18, "quadrupole_coupling_mm_per_s": -0.03, "Vzz_1e21_V_per_m2": -0.4, "asymmetry": 0, "Vzz_axis": "along ⟨100⟩", "contact_hyperfine_field_T": null}}}, "ground_state": {"method": "r²SCAN", "program": "dft", "energy_above_hull_meV_per_atom": 90, "magnetic_order": "antiferromagnetic"}, "notes_on_the_results": {"notes": ["At Ru the calculation gives a contact hyperfine field of size 1.5 T.", "By Löwdin's projections, Ru's d orbitals hold 7.57 electrons, and dxy + dx²−y² − (dxz + dyz)/2 − dz² is −0.01, with z along the axis of Vzz. These counts move charge from anions to cations, so they compare only between sites with like neighbours, and to about 0.03 electron. A positive imbalance makes Vzz more positive, but uneven p orbitals, which aren't counted, often outweigh it.", "The structure's symmetry would allow no gradient at Ru, but the magnetic order, or a distortion too slight to be shown, breaks that symmetry."]}, "run_times": {"this_property": ["r²SCAN single point with electric field gradients, 2 runs (8 atoms, spin-polarised): 48 s (1,792 k-points) and 86 s (3,920 k-points) on 16 vCPUs (AMD EPYC).", "r²SCAN single point (8 atoms, 864 k-points, spin-polarised): 2.2 min on 4 vCPUs (Intel Xeon).", "Together these used 45 vCPU-minutes."]}}